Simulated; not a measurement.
{"formula": "CaPtO3", "space_group": "Pnma", "property": "band gap", "method": {"name": "HSE06, without phonons or spin–orbit coupling, but for the values that name the coupling", "program": "dft", "known_error": "We have no test on such crystals, and in our tests on nine compounds of Pd, Pt or Ir without moments, none an oxide, fluoride or chloride, HSE06 missed the measured gap by 0.3 eV on average, either way."}, "notes": ["The change that spin–orbit coupling makes to the gap is from HSE06 made self-consistent with it."], "structure": {"cell": {"a": 5.652, "b": 7.673, "c": 5.333}, "sites": [["Ca", "4c", 0.0703, 0.25, 0.4775], ["Pt", "4a", 0, 0, 0], ["O", "4c", 0.4575, 0.25, 0.6153], ["O", "8d", 0.1957, 0.5566, 0.6876]], "relaxed_in": "r²SCAN", "starting_structure": "a calculated one from the Open Quantum Materials Database"}, "values": {"band_gap_eV": 2.19, "gap_type": "direct", "valence_top_at": "Γ", "conduction_bottom_at": "Γ", "least_direct_gap_eV": 2.19, "band_gap_with_spin_orbit_eV": 2.06, "least_direct_gap_with_spin_orbit_eV": 2.06}, "ground_state": {"method": "r²SCAN", "program": "dft", "energy_above_hull_meV_per_atom": 52, "band_gap_eV": 1.03, "band_gap_with_spin_orbit_eV": 0.96, "magnetic_order": "none"}, "notes_on_the_results": {"notes": ["The remaining notes are on the crystal's structure and ground state.", "The crystal lies 52 meV per atom above another structure of this formula, a measured one (COD 9010961) in space group Cmcm."]}, "run_times": {"this_property": ["HSE06 single point with band energies (20 atoms, 64 k-points, bands at 2 k-points): 62 s on 16 vCPUs (Intel Xeon).", "HSE06 single point (20 atoms, 24 k-points): 22 s on 16 vCPUs (Intel Xeon).", "HSE06+SOC single point (20 atoms, 24 k-points): 3.1 min on 16 vCPUs (Intel Xeon).", "Together these used 72 vCPU-minutes."]}}